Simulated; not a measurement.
{"formula": "La2Mg4CoCu", "space_group": "Amm2", "property": "surface energy and work function", "of": {"face": "(1 0 2)", "terminations": ["half a plane of La, with La at 1.36 Å and Mg at 1.59 Å beneath it as cut", "half a plane of La, with Mg at 0.42 Å beneath it as cut"]}, "method": {"name": "r²SCAN on a slab", "program": "dft", "known_error": "In our r²SCAN tests on four faces of Fe and Ni, work functions were 0.25 to 1.0 eV too low, and Fe's mean surface energy matched measurement; other magnets' are untested."}, "notes": ["The slab was started in the crystal's magnetic order, and no other was tried at the face.", "The surface stress is rough: in our test on one face of a metal, it went from 0.8 to 1.9 N/m with the mesh and the thickness.", "The moments are sizes, for each element's outermost atoms, however deep those lie. Each is within a sphere whose radius is about 0.4 of its atom's shortest bond, so a change in that bond at the face changes the value by that alone.", "The cut leaves half of one plane on each side, and a face that ends in a whole plane can have very different values.", "The cut breaks 21.0 La–Mg (3.32 to 3.52 Å), 7.0 Mg–Mg (3.04 to 3.33 Å), 3.5 La–Cu (2.88 to 3.14 Å), 2.3 Mg–Co (2.85 Å) and 2.3 Mg–Cu (2.71 Å) bonds per nm², for the two new faces together.", "The slab's two sides differ, so its energy and stress are their means, and any pair of numbers is in the order of the terminations.", "The slab is bare and stoichiometric. A learned potential (PET-OMat) chose its cut and starting positions, from which r²SCAN relaxed it, with its middle held. A reconstruction may have been missed, and no other thickness was tried.", "The remaining notes are on the crystal's structure and ground state.", "r²SCAN puts the magnetic metals Cr, Fe and Co too low in energy beside many of their compounds, so one that has been made can seem unstable, most of all where that element is among its competing phases."], "caution": "The crystal's structure or ground state is in some doubt; see the notes after the results.", "values": {"mean_surface_energy_J_per_m2": 0.97, "work_function_eV": [2.65, 3.11], "mean_tensile_surface_stress_averaged_over_directions_N_per_m": 0.4, "outer_atoms_move_out_from_slab_middle_A": [{"La": -0.21}, {"La": -0.12}], "moment_within_spheres_of_topmost_atoms_μB": [{"Co": 0.01}, {"Co": 0.05}], "their_moment_within_spheres_in_the_crystal_μB": [{"Co": 0.6}, {"Co": 0.6}]}, "structure": {"cell": {"a": 8.03, "b": 4.525, "c": 10.111}, "sites": [["La", "2a", 0, 0, 0], ["La", "2b", 0.5, 0, 0.0912], ["Mg", "4c", 0.1925, 0, 0.6964], ["Mg", "4c", 0.2983, 0, 0.3784], ["Co", "2a", 0, 0, 0.2247], ["Cu", "2b", 0.5, 0, 0.8067]], "relaxed_in": "r²SCAN", "starting_structure": "a calculated one from the Open Quantum Materials Database", "slab": {"atoms": 96, "thickness_A": 12.8, "surface_cell": {"a": 9.05, "b": 19.51, "gamma": 76.6}}}, "ground_state": {"method": "r²SCAN", "program": "dft", "energy_above_hull_meV_per_atom": 53, "magnetic_order": "antiferromagnetic"}, "notes_on_the_results": {"notes": ["Another cut of this face gives 0.94 J/m², as the mean of its two sides.", "The remaining notes are on the crystal's structure and ground state.", "Only some starts reach its moments, and DFT often gives such a metal moments that the real one lacks, so this one's may not be real."]}, "run_times": {"this_property": ["The learned potential PET-OMat, first guess at the structure, which DFT may not use (16 atoms): 7 s on 4 vCPUs (AMD EPYC).", "The learned potential PET-OMat, screening and relaxations of candidate slabs, 3 runs (at most 96 atoms): from 1.9 min (1 face) to 4.8 min (12 faces) on 16 vCPUs (AMD EPYC), summing to 8.6 min.", "r²SCAN relaxation in a fixed cell, 5 runs (spin-polarised, cell with vacuum): from 2.7 min to 23 min (both of those: 48 atoms, 16 k-points, 5 steps) on 16 vCPUs, summing to 67 min.", "r²SCAN relaxation in a fixed cell, 2 runs (96 atoms, spin-polarised, cell with vacuum): 23 min (8 k-points, 6 steps) and 32 min (12 k-points, 5 steps) on 32 vCPUs (Intel Xeon).", "r²SCAN single point, 8 runs (spin-polarised): from 79 s (16 atoms, 468 k-points) to 16 min (32 atoms, 70 k-points, cell with vacuum) on 16 vCPUs, summing to 72 min.", "r²SCAN single point, 2 runs (96 atoms, spin-polarised, cell with vacuum): 33 min (18 k-points) and 68 min (24 k-points) on 32 vCPUs (Intel Xeon).", "Together these used 122 vCPU-hours.", "These runs were for 5 cuts of its faces together."]}}